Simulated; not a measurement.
{"material": "amorphous Zr₀.₇Nb₀.₃O₂.₁₅ on SiGe₃", "family": "amorphous insulators on silicon, germanium and other cubic channels", "design": {"channel": "SiGe3", "host": "Zr", "guest": "Nb", "share": 0.3, "nitrogen": 0}, "what": "one periodic stack of amorphous Zr₀.₇Nb₀.₃O₂.₁₅ and SiGe₃(001), with two interfaces", "formula": "Nb12Zr28Ge64O102Si24", "method": "A stack is periodic, with two abrupt interfaces on SiGe₃(001), and has no native oxide, interlayer, hydrogen or fixed charge. The insulator has just enough extra anions to take the electrons of the faces' cut bonds. The channel is an unstrained, ordered cell of eight atoms, and not a random alloy. The insulator was melted and quenched between the faces by the learned potential PET-MAD, with every mass set to 25 u, under restraints that keep the channel whole, its back bonds free of anions, the anions apart and the film unpolarised. Then r²SCAN relaxed it for up to about eight steps at one k-point, with the channel's inner planes held, and lined up the two sides by the potentials at their atoms. The insulator's edges are medians over 6 cells of the glass alone, which PET-MAD quenched and r²SCAN relaxed. They are from PBE0 with 1/ε∞ of exact exchange, in one snapshot of PET-MAD's zero-point and 300 K vibrations. The channel's edges are HSE06's at r²SCAN's lattice, with the valence edge raised as spin–orbit coupling raises r²SCAN's. The code is our DFT code, but for the channel's lattice and spin–orbit shift and the glass's ε∞, which are VASP's.", "check_against_measurements": {"summary": "This method failed its check, against internal photoemission from one group on 12 channels and photoemission from seven groups on silicon. Between channels, a change in the insulator's conduction edge over the channel's valence edge was 0.68 eV off (root mean square), where 0.5 was allowed and predicting no change gives 0.70. A change of insulator was 0.69 eV off for electrons, against 0.64, and 0.87 for holes, against 0.92. Without silica, both were about twice as far off as predicting no change. Against internal photoemission, the conduction edges of insulators other than silica lay 0.5 eV too low on silicon, on average, and 0.5 eV too high on germanium. Barriers for holes were 0.7 eV too high on average, and Al₂O₃'s and HfO₂'s on silicon 0.9 to 2.3 eV too high. Nine of the alloy channels weren't compared, SiGe among them. The channel's gap, which the barrier for electrons subtracts, is unchecked, as are the density, the permittivity and the bonds.", "properties": {}}, "caveats": ["The potential feels no long-range field, and it sets where the ions near the interface end up, and so the interface's dipole. Melting eight pairs again in r²SCAN moved their mean barriers by up to 0.7 eV, and the standard errors leave that out.", "A stack has a gap if r²SCAN gives it over 0.3 eV at its one k-point. The others are averaged in, and the mean is unsound if they are the majority.", "By our own rule, a cell is partly crystallised if its cations' strongest Bragg peak is over half a perfect crystal's. Glassy ones have 0.15 to 0.4 of it, and some lie between.", "The hybrid's gaps of these glasses can miss those of real films by about 2 eV either way. Silica's is 9.9 eV against a measured 8.9 (Afanas'ev and Stesmans, 2000)."], "this_stack": {"electron_barrier_ev": 1.39, "hole_barrier_ev": 2.847, "r2scan_gap_at_one_k_point_ev": 1.178}, "mean_of_all_stacks": {"electron_barrier_ev": 1.269, "hole_barrier_ev": 2.968, "percent_with_a_gap": 100.0}, "partly_crystallised": false, "strongest_bragg_peak_of_the_cations": 0.248, "mean_atom_of_the_channel_faces": {"bonds_to_insulator_anions": 2.0, "bonds_to_insulator_cations": 0.0, "bonds_along_the_face": 0.0, "share_with_under_four_bonds": 0.0}, "largest_force_left_ev_angstrom": 0.131, "quench_ps": 14.1, "structure_from_learned_potential": {"lattice_angstrom": [[11.229, 0.0, 0.0], [0.0, 11.229, 0.0], [0.0, 0.0, 32.914]], "sites_fractional": [["Ge", 0.9766, 0.9583, 0.4247], ["Ge", 0.2614, 0.2543, 0.4204], ["Ge", 0.017, 0.5295, 0.4255], ["Ge", 0.2228, 0.7413, 0.4231], ["Ge", 0.5019, 0.0277, 0.4251], ["Ge", 0.7193, 0.2285, 0.4233], ["Ge", 0.4676, 0.4661, 0.4276], ["Ge", 0.7521, 0.765, 0.4282], ["Ge", 0.3717, 0.124, 0.3767], ["Ge", 0.3679, 0.6193, 0.3858], ["Ge", 0.8687, 0.1161, 0.3855], ["Ge", 0.8665, 0.6271, 0.3838], ["Si", 0.121, 0.3789, 0.3848], ["Si", 0.1157, 0.8683, 0.3776], ["Si", 0.6177, 0.3759, 0.383], ["Si", 0.6189, 0.8809, 0.386], ["Si", 0.2438, 0.9952, 0.34], ["Si", 0.2459, 0.4972, 0.342], ["Si", 0.7451, 0.9954, 0.3422], ["Si", 0.7452, 0.4978, 0.3427], ["Ge", 0.998, 0.2484, 0.3438], ["Ge", 0.9927, 0.7438, 0.3387], ["Ge", 0.5017, 0.2524, 0.339], ["Ge", 0.4987, 0.7485, 0.3442], ["Ge", 0.1264, 0.1236, 0.2985], ["Ge", 0.3736, 0.3764, 0.2985], ["Ge", 0.1264, 0.6236, 0.2985], ["Ge", 0.3736, 0.8764, 0.2985], ["Ge", 0.6264, 0.1236, 0.2985], ["Ge", 0.8736, 0.3764, 0.2985], ["Ge", 0.6264, 0.6236, 0.2985], ["Ge", 0.8736, 0.8764, 0.2985], ["Ge", 0.0014, 0.9986, 0.2549], ["Ge", 0.2486, 0.2514, 0.2549], ["Ge", 0.0014, 0.4986, 0.2549], ["Ge", 0.2486, 0.7514, 0.2549], ["Ge", 0.5014, 0.9986, 0.2549], ["Ge", 0.7486, 0.2514, 0.2549], ["Ge", 0.5014, 0.4986, 0.2549], ["Ge", 0.7486, 0.7514, 0.2549], ["Ge", 0.3736, 0.1236, 0.2123], ["Ge", 0.3736, 0.6236, 0.2123], ["Ge", 0.8736, 0.1236, 0.2123], ["Ge", 0.8736, 0.6236, 0.2123], ["Si", 0.1264, 0.3764, 0.2123], ["Si", 0.1264, 0.8764, 0.2123], ["Si", 0.6264, 0.3764, 0.2123], ["Si", 0.6264, 0.8764, 0.2123], ["Si", 0.2486, 0.9986, 0.1706], ["Si", 0.2486, 0.4986, 0.1706], ["Si", 0.7486, 0.9986, 0.1706], ["Si", 0.7486, 0.4986, 0.1706], ["Ge", 0.0014, 0.2514, 0.1706], ["Ge", 0.0014, 0.7514, 0.1706], ["Ge", 0.5014, 0.2514, 0.1706], ["Ge", 0.5014, 0.7514, 0.1706], ["Ge", 0.1264, 0.1236, 0.1279], ["Ge", 0.3736, 0.3764, 0.1279], ["Ge", 0.1264, 0.6236, 0.1279], ["Ge", 0.3736, 0.8764, 0.1279], ["Ge", 0.6264, 0.1236, 0.1279], ["Ge", 0.8736, 0.3764, 0.1279], ["Ge", 0.6264, 0.6236, 0.1279], ["Ge", 0.8736, 0.8764, 0.1279], ["Ge", 0.0022, 0.0006, 0.0815], ["Ge", 0.2479, 0.2532, 0.0824], ["Ge", 0.0005, 0.5023, 0.083], ["Ge", 0.2475, 0.7534, 0.0859], ["Ge", 0.5033, 0.0019, 0.0852], ["Ge", 0.7523, 0.2517, 0.0827], ["Ge", 0.5065, 0.4964, 0.0824], ["Ge", 0.7534, 0.7505, 0.0818], ["Ge", 0.3812, 0.1281, 0.0416], ["Ge", 0.37, 0.6253, 0.045], ["Ge", 0.8751, 0.1252, 0.0376], ["Ge", 0.8822, 0.6283, 0.0363], ["Si", 0.1292, 0.3848, 0.04], ["Si", 0.1386, 0.8814, 0.0409], ["Si", 0.6449, 0.3866, 0.0379], ["Si", 0.6401, 0.8937, 0.043], ["Si", 0.2831, 0.9833, 0.0001], ["Si", 0.2354, 0.5268, 0.9998], ["Si", 0.7365, 0.0247, 0.9925], ["Si", 0.788, 0.4875, 0.9905], ["Ge", 0.9885, 0.273, 0.9972], ["Ge", 0.0367, 0.7424, 0.9956], ["Ge", 0.5332, 0.2346, 0.0018], ["Ge", 0.4888, 0.7779, 0.0119], ["O", 0.9233, 0.6218, 0.5793], ["Zr", 0.4128, 0.2441, 0.7658], ["Zr", 0.4043, 0.4073, 0.6786], ["Zr", 0.812, 0.9625, 0.8879], ["O", 0.492, 0.6383, 0.5505], ["O", 0.224, 0.9669, 0.8796], ["O", 0.8913, 0.0831, 0.763], ["O", 0.5048, 0.3238, 0.8658], ["Zr", 0.5522, 0.8695, 0.8456], ["Zr", 0.0908, 0.1758, 0.556], ["O", 0.9713, 0.2931, 0.5335], ["O", 0.0661, 0.9602, 0.4686], ["O", 0.6144, 0.1254, 0.4427], ["O", 0.8385, 0.707, 0.6537], ["O", 0.1381, 0.6222, 0.9842], ["Nb", 0.7277, 0.1137, 0.6858], ["O", 0.9139, 0.8685, 0.7146], ["O", 0.0821, 0.297, 0.605], ["O", 0.3116, 0.4711, 0.9636], ["O", 0.2442, 0.2687, 0.5515], ["O", 0.6972, 0.0009, 0.7243], ["O", 0.6298, 0.1181, 0.9844], ["O", 0.5169, 0.5143, 0.4748], ["O", 0.9055, 0.7886, 0.8741], ["O", 0.9035, 0.5631, 0.8232], ["O", 0.7191, 0.7123, 0.5411], ["Zr", 0.941, 0.8943, 0.5209], ["O", 0.1659, 0.8927, 0.6819], ["O", 0.3778, 0.011, 0.6104], ["Nb", 0.2246, 0.3321, 0.846], ["O", 0.3638, 0.8256, 0.8322], ["O", 0.1171, 0.7168, 0.8441], ["Nb", 0.2353, 0.0246, 0.7163], ["O", 0.8256, 0.3599, 0.769], ["Zr", 0.627, 0.6664, 0.919], ["O", 0.5698, 0.2255, 0.7903], ["Nb", 0.4291, 0.1236, 0.6474], ["O", 0.6924, 0.8218, 0.8885], ["O", 0.478, 0.405, 0.739], ["O", 0.2694, 0.2627, 0.9017], ["O", 0.9996, 0.0079, 0.8901], ["O", 0.0768, 0.5884, 0.6574], ["O", 0.6104, 0.4923, 0.7904], ["O", 0.0912, 0.1239, 0.7155], ["O", 0.8904, 0.2038, 0.8504], ["O", 0.7441, 0.5599, 0.9515], ["Zr", 0.2982, 0.9885, 0.8122], ["Zr", 0.5351, 0.1472, 0.8443], ["O", 0.0892, 0.0662, 0.6085], ["O", 0.7407, 0.3871, 0.8515], ["O", 0.3849, 0.8823, 0.9833], ["Zr", 0.3994, 0.3898, 0.9189], ["O", 0.2172, 0.0211, 0.534], ["O", 0.9464, 0.4939, 0.4709], ["O", 0.2837, 0.1189, 0.7613], ["O", 0.8884, 0.1355, 0.6722], ["Nb", 0.8175, 0.711, 0.8336], ["O", 0.2992, 0.8976, 0.7512], ["Nb", 0.2442, 0.996, 0.4813], ["O", 0.0492, 0.2098, 0.9527], ["O", 0.4253, 0.7598, 0.6631], ["O", 0.4531, 0.6937, 0.7509], ["O", 0.4507, 0.5795, 0.8318], ["Zr", 0.6724, 0.4256, 0.7381], ["Zr", 0.9327, 0.2443, 0.7358], ["O", 0.2159, 0.363, 0.6644], ["O", 0.7184, 0.2619, 0.7101], ["Zr", 0.0162, 0.7652, 0.6811], ["Nb", 0.5978, 0.4644, 0.8485], ["Zr", 0.3589, 0.8909, 0.9157], ["Nb", 0.6125, 0.6005, 0.5139], ["O", 0.8645, 0.8637, 0.4536], ["O", 0.2862, 0.4734, 0.8739], ["O", 0.3569, 0.1643, 0.8297], ["Nb", 0.9876, 0.0951, 0.8186], ["O", 0.2051, 0.1476, 0.4554], ["O", 0.0605, 0.8115, 0.6218], ["O", 0.5335, 0.5153, 0.9051], ["O", 0.7887, 0.9823, 0.9495], ["O", 0.6051, 0.1069, 0.6466], ["O", 0.0688, 0.7849, 0.5342], ["Nb", 0.6873, 0.6486, 0.6782], ["O", 0.7093, 0.4745, 0.5297], ["O", 0.0555, 0.4696, 0.7546], ["O", 0.8496, 0.8702, 0.5764], ["O", 0.3793, 0.513, 0.6253], ["O", 0.0056, 0.3452, 0.69], ["O", 0.4671, 0.9973, 0.8851], ["Nb", 0.1203, 0.4892, 0.7009], ["Zr", 0.4571, 0.8313, 0.7152], ["Zr", 0.3998, 0.545, 0.7736], ["O", 0.4124, 0.0135, 0.469], ["O", 0.2881, 0.5109, 0.715], ["O", 0.2431, 0.6079, 0.7963], ["Zr", 0.0615, 0.6263, 0.788], ["O", 0.5603, 0.7198, 0.97], ["O", 0.7746, 0.5583, 0.7173], ["Zr", 0.1036, 0.6784, 0.5811], ["O", 0.2758, 0.7683, 0.5953], ["O", 0.6932, 0.6136, 0.8592], ["O", 0.4082, 0.0041, 0.6947], ["O", 0.581, 0.5055, 0.6815], ["Zr", 0.4277, 0.6737, 0.6088], ["O", 0.0227, 0.8061, 0.9473], ["O", 0.4207, 0.2325, 0.7003], ["O", 0.6709, 0.6881, 0.4644], ["O", 0.0886, 0.6743, 0.7286], ["O", 0.117, 0.9918, 0.8041], ["O", 0.4826, 0.2782, 0.9543], ["O", 0.2445, 0.107, 0.661], ["O", 0.4951, 0.9951, 0.8049], ["O", 0.6357, 0.6775, 0.6198], ["O", 0.915, 0.7551, 0.7865], ["Zr", 0.8232, 0.912, 0.7636], ["O", 0.1194, 0.6375, 0.4433], ["Zr", 0.0833, 0.8327, 0.8904], ["O", 0.4028, 0.2781, 0.6253], ["Zr", 0.206, 0.9335, 0.622], ["O", 0.267, 0.8306, 0.4641], ["O", 0.3663, 0.3524, 0.4429], ["O", 0.8801, 0.3805, 0.9788], ["Zr", 0.9074, 0.3668, 0.8245], ["O", 0.0826, 0.4134, 0.8403], ["O", 0.8737, 0.966, 0.8241], ["O", 0.2448, 0.0241, 0.9543], ["O", 0.1247, 0.1832, 0.8526], ["O", 0.0215, 0.2466, 0.7876], ["Nb", 0.799, 0.7219, 0.5918], ["Zr", 0.2452, 0.3818, 0.5963], ["O", 0.3115, 0.3696, 0.7959], ["Zr", 0.3, 0.6632, 0.8551], ["O", 0.1903, 0.5297, 0.5706], ["Zr", 0.857, 0.3894, 0.5069], ["O", 0.6744, 0.0369, 0.8592], ["O", 0.6364, 0.7785, 0.7061], ["O", 0.6971, 0.8111, 0.8047], ["O", 0.473, 0.7571, 0.893], ["Zr", 0.142, 0.1248, 0.9107], ["O", 0.7822, 0.2867, 0.467], ["Zr", 0.0826, 0.2009, 0.6566], ["O", 0.243, 0.7519, 0.9087], ["O", 0.9669, 0.0528, 0.5335]]}, "structure_after_r2scan": {"lattice_angstrom": [[11.229, 0.0, 0.0], [0.0, 11.229, 0.0], [0.0, 0.0, 32.914]], "sites_fractional": [["Ge", 0.9782, 0.9594, 0.4237], ["Ge", 0.2622, 0.2557, 0.4207], ["Ge", 0.0193, 0.5283, 0.4255], ["Ge", 0.2218, 0.7406, 0.4234], ["Ge", 0.5026, 0.0286, 0.4259], ["Ge", 0.7204, 0.2256, 0.4239], ["Ge", 0.4667, 0.4643, 0.4258], ["Ge", 0.7524, 0.7647, 0.4281], ["Ge", 0.372, 0.1244, 0.3774], ["Ge", 0.3679, 0.6204, 0.3861], ["Ge", 0.8692, 0.1163, 0.3857], ["Ge", 0.8672, 0.6255, 0.3846], ["Si", 0.1223, 0.3788, 0.385], ["Si", 0.1171, 0.8675, 0.3779], ["Si", 0.6197, 0.3734, 0.3836], ["Si", 0.6184, 0.8808, 0.3869], ["Si", 0.2445, 0.9958, 0.3398], ["Si", 0.2463, 0.498, 0.3418], ["Si", 0.7451, 0.9953, 0.3421], ["Si", 0.7454, 0.4973, 0.3423], ["Ge", 0.9988, 0.2488, 0.3434], ["Ge", 0.9924, 0.7437, 0.3387], ["Ge", 0.5023, 0.2522, 0.3389], ["Ge", 0.4993, 0.7489, 0.3438], ["Ge", 0.1264, 0.1236, 0.2985], ["Ge", 0.3736, 0.3764, 0.2985], ["Ge", 0.1264, 0.6236, 0.2985], ["Ge", 0.3736, 0.8764, 0.2985], ["Ge", 0.6264, 0.1236, 0.2985], ["Ge", 0.8736, 0.3764, 0.2985], ["Ge", 0.6264, 0.6236, 0.2985], ["Ge", 0.8736, 0.8764, 0.2985], ["Ge", 0.0014, 0.9986, 0.2549], ["Ge", 0.2486, 0.2514, 0.2549], ["Ge", 0.0014, 0.4986, 0.2549], ["Ge", 0.2486, 0.7514, 0.2549], ["Ge", 0.5014, 0.9986, 0.2549], ["Ge", 0.7486, 0.2514, 0.2549], ["Ge", 0.5014, 0.4986, 0.2549], ["Ge", 0.7486, 0.7514, 0.2549], ["Ge", 0.3736, 0.1236, 0.2123], ["Ge", 0.3736, 0.6236, 0.2123], ["Ge", 0.8736, 0.1236, 0.2123], ["Ge", 0.8736, 0.6236, 0.2123], ["Si", 0.1264, 0.3764, 0.2123], ["Si", 0.1264, 0.8764, 0.2123], ["Si", 0.6264, 0.3764, 0.2123], ["Si", 0.6264, 0.8764, 0.2123], ["Si", 0.2486, 0.9986, 0.1706], ["Si", 0.2486, 0.4986, 0.1706], ["Si", 0.7486, 0.9986, 0.1706], ["Si", 0.7486, 0.4986, 0.1706], ["Ge", 0.0014, 0.2514, 0.1706], ["Ge", 0.0014, 0.7514, 0.1706], ["Ge", 0.5014, 0.2514, 0.1706], ["Ge", 0.5014, 0.7514, 0.1706], ["Ge", 0.1264, 0.1236, 0.1279], ["Ge", 0.3736, 0.3764, 0.1279], ["Ge", 0.1264, 0.6236, 0.1279], ["Ge", 0.3736, 0.8764, 0.1279], ["Ge", 0.6264, 0.1236, 0.1279], ["Ge", 0.8736, 0.3764, 0.1279], ["Ge", 0.6264, 0.6236, 0.1279], ["Ge", 0.8736, 0.8764, 0.1279], ["Ge", 0.0023, 0.9996, 0.0829], ["Ge", 0.2479, 0.2515, 0.0836], ["Ge", 0.0007, 0.5012, 0.0835], ["Ge", 0.2495, 0.7513, 0.0864], ["Ge", 0.5019, 0.0012, 0.0863], ["Ge", 0.7526, 0.2504, 0.0835], ["Ge", 0.5063, 0.4957, 0.0834], ["Ge", 0.7536, 0.7484, 0.0833], ["Ge", 0.3775, 0.1247, 0.0423], ["Ge", 0.3705, 0.6214, 0.0447], ["Ge", 0.8747, 0.1222, 0.0388], ["Ge", 0.8791, 0.6261, 0.0373], ["Si", 0.1281, 0.3801, 0.0411], ["Si", 0.1351, 0.8775, 0.0422], ["Si", 0.641, 0.3828, 0.0391], ["Si", 0.6366, 0.888, 0.0451], ["Si", 0.2787, 0.9785, 0.0023], ["Si", 0.2337, 0.521, 0.0015], ["Si", 0.7326, 0.017, 0.9971], ["Si", 0.7826, 0.4835, 0.9937], ["Ge", 0.9859, 0.2714, 0.999], ["Ge", 0.0359, 0.7366, 0.9982], ["Ge", 0.5318, 0.2289, 0.0044], ["Ge", 0.4882, 0.7749, 0.0126], ["O", 0.9172, 0.6186, 0.5782], ["Zr", 0.4111, 0.2303, 0.768], ["Zr", 0.3965, 0.397, 0.6807], ["Zr", 0.7994, 0.959, 0.8931], ["O", 0.4842, 0.624, 0.5505], ["O", 0.2216, 0.9582, 0.8826], ["O", 0.8873, 0.0693, 0.7665], ["O", 0.5006, 0.312, 0.8672], ["Zr", 0.5331, 0.8339, 0.8415], ["Zr", 0.0856, 0.1703, 0.5572], ["O", 0.9696, 0.292, 0.5362], ["O", 0.0626, 0.9681, 0.4689], ["O", 0.6146, 0.1253, 0.4445], ["O", 0.827, 0.7012, 0.6541], ["O", 0.1347, 0.6153, 0.9865], ["Nb", 0.7222, 0.1073, 0.6855], ["O", 0.9038, 0.851, 0.7169], ["O", 0.0769, 0.2875, 0.6079], ["O", 0.31, 0.4654, 0.9651], ["O", 0.238, 0.2652, 0.5537], ["O", 0.6962, 0.9977, 0.7247], ["O", 0.6308, 0.1144, 0.9876], ["O", 0.5161, 0.5192, 0.4724], ["O", 0.8972, 0.7773, 0.8789], ["O", 0.901, 0.559, 0.8254], ["O", 0.7029, 0.7083, 0.5456], ["Zr", 0.9354, 0.8953, 0.5188], ["O", 0.1563, 0.8819, 0.6831], ["O", 0.369, 0.9985, 0.6136], ["Nb", 0.2217, 0.3181, 0.848], ["O", 0.3485, 0.8116, 0.8323], ["O", 0.1118, 0.7046, 0.8479], ["Nb", 0.2261, 0.0139, 0.7183], ["O", 0.8207, 0.3526, 0.7697], ["Zr", 0.6211, 0.6588, 0.9194], ["O", 0.5647, 0.2046, 0.7933], ["Nb", 0.4214, 0.1137, 0.6496], ["O", 0.6781, 0.8185, 0.8855], ["O", 0.4738, 0.3922, 0.7407], ["O", 0.2655, 0.2529, 0.9039], ["O", 0.9922, 0.0011, 0.8923], ["O", 0.0584, 0.5724, 0.6632], ["O", 0.6037, 0.4768, 0.7922], ["O", 0.0833, 0.111, 0.7182], ["O", 0.8938, 0.2031, 0.8531], ["O", 0.7335, 0.557, 0.9553], ["Zr", 0.2867, 0.9784, 0.8147], ["Zr", 0.5324, 0.129, 0.8483], ["O", 0.084, 0.0563, 0.6101], ["O", 0.74, 0.3813, 0.8528], ["O", 0.3799, 0.8783, 0.9861], ["Zr", 0.3973, 0.3792, 0.9209], ["O", 0.2129, 0.0207, 0.5342], ["O", 0.951, 0.488, 0.4712], ["O", 0.2795, 0.1058, 0.7635], ["O", 0.8854, 0.1286, 0.6742], ["Nb", 0.813, 0.7063, 0.8364], ["O", 0.2848, 0.8856, 0.7531], ["Nb", 0.2426, 0.9979, 0.4813], ["O", 0.0451, 0.2057, 0.9546], ["O", 0.405, 0.7391, 0.6643], ["O", 0.4498, 0.6851, 0.7553], ["O", 0.4498, 0.5737, 0.8337], ["Zr", 0.6684, 0.4207, 0.7385], ["Zr", 0.9244, 0.2306, 0.7381], ["O", 0.2099, 0.3564, 0.6675], ["O", 0.7121, 0.2538, 0.711], ["Zr", 0.0098, 0.752, 0.6831], ["Nb", 0.5951, 0.4514, 0.8502], ["Zr", 0.3558, 0.8791, 0.9177], ["Nb", 0.6081, 0.5977, 0.5132], ["O", 0.8654, 0.8657, 0.4525], ["O", 0.2836, 0.4622, 0.8762], ["O", 0.3508, 0.1491, 0.8325], ["Nb", 0.9757, 0.0858, 0.8222], ["O", 0.207, 0.1522, 0.4572], ["O", 0.0544, 0.7953, 0.6229], ["O", 0.5324, 0.5031, 0.9072], ["O", 0.7846, 0.9639, 0.9555], ["O", 0.5956, 0.0984, 0.6477], ["O", 0.0638, 0.7861, 0.5321], ["Nb", 0.6746, 0.6455, 0.6786], ["O", 0.7076, 0.4733, 0.5278], ["O", 0.0492, 0.4633, 0.759], ["O", 0.848, 0.8645, 0.5751], ["O", 0.3748, 0.5011, 0.6268], ["O", 0.004, 0.3329, 0.6948], ["O", 0.4701, 0.9718, 0.8846], ["Nb", 0.1142, 0.4788, 0.7052], ["Zr", 0.4373, 0.8142, 0.7155], ["Zr", 0.3956, 0.5333, 0.776], ["O", 0.4117, 0.0125, 0.4696], ["O", 0.2837, 0.5015, 0.718], ["O", 0.2389, 0.5943, 0.7998], ["Zr", 0.0587, 0.623, 0.7907], ["O", 0.5538, 0.7318, 0.9675], ["O", 0.7637, 0.5594, 0.7196], ["Zr", 0.0975, 0.6774, 0.5777], ["O", 0.2679, 0.7617, 0.5944], ["O", 0.6876, 0.6055, 0.8605], ["O", 0.3991, 0.99, 0.6968], ["O", 0.5738, 0.4987, 0.6834], ["Zr", 0.4193, 0.6614, 0.6079], ["O", 0.02, 0.8003, 0.9498], ["O", 0.4154, 0.2195, 0.7021], ["O", 0.6791, 0.6952, 0.4682], ["O", 0.0867, 0.668, 0.7315], ["O", 0.1065, 0.9803, 0.8094], ["O", 0.4785, 0.2683, 0.9567], ["O", 0.2363, 0.0985, 0.6641], ["O", 0.4958, 0.9762, 0.808], ["O", 0.6218, 0.672, 0.6217], ["O", 0.9155, 0.755, 0.7912], ["Zr", 0.8149, 0.9014, 0.7654], ["O", 0.1187, 0.6378, 0.4444], ["Zr", 0.0764, 0.824, 0.8928], ["O", 0.3926, 0.2666, 0.6274], ["Zr", 0.1982, 0.9223, 0.6233], ["O", 0.2626, 0.832, 0.4646], ["O", 0.3679, 0.3521, 0.4438], ["O", 0.8781, 0.3803, 0.9814], ["Zr", 0.9072, 0.3634, 0.8247], ["O", 0.0813, 0.4019, 0.8428], ["O", 0.8533, 0.9615, 0.8287], ["O", 0.2389, 0.0177, 0.9565], ["O", 0.1211, 0.173, 0.8546], ["O", 0.0147, 0.236, 0.7893], ["Nb", 0.7944, 0.7193, 0.5923], ["Zr", 0.2381, 0.3762, 0.5986], ["O", 0.3109, 0.3566, 0.7986], ["Zr", 0.2935, 0.647, 0.8589], ["O", 0.1829, 0.5252, 0.5734], ["Zr", 0.858, 0.3867, 0.507], ["O", 0.6822, 0.0725, 0.8745], ["O", 0.6189, 0.7759, 0.7056], ["O", 0.691, 0.7946, 0.8036], ["O", 0.459, 0.7357, 0.8929], ["Zr", 0.1359, 0.1163, 0.913], ["O", 0.7864, 0.2802, 0.468], ["Zr", 0.0756, 0.1908, 0.6587], ["O", 0.2371, 0.744, 0.9116], ["O", 0.9607, 0.0514, 0.5347]]}, "definitions": "The barrier for holes is the channel's valence edge less the insulator's, and that for electrons is the insulator's conduction edge less the channel's. By our own rule, the glass's valence edge passes over one filled level for every 20 anions, which in oxides usually puts it 0.2 to 0.7 eV under the highest, and with nitrogen can put it further. Its conduction edge passes over up to as many empty levels that are spread over fewer than ten atoms.", "run_times": ["r²SCAN and HSE06 on the channel's crystal in our DFT code (8 atoms): 227 s on 16 vCPUs (AMD EPYC).", "melt, quench and vibrations of the glass with PET-MAD, 6 runs (104 atoms): 1,535 to 2,185 s each on 4 vCPUs (AMD EPYC).", "r²SCAN relaxation of the glass in our DFT code, 6 runs (104 atoms): 171 to 678 s each on 16 vCPUs (AMD EPYC, Intel Xeon).", "levels of the glass in our DFT code, once with HSE06 and twice with dielectric-dependent PBE0, 6 runs (104 atoms): 225 to 460 s each on 16 vCPUs (AMD EPYC, Intel Xeon).", "melt and quench of the insulator on the channel with PET-MAD, 10 runs (230 atoms): 650 to 1,394 s each on 16 vCPUs (AMD EPYC, Intel Xeon).", "r²SCAN relaxation of the stack in our DFT code, 10 runs (230 atoms): 234 to 613 s each on 16 vCPUs (AMD EPYC, Intel Xeon)."]}